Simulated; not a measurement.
{"formula": "ScGa6Al2", "space_group": "P2_1/c", "property": "Bader charges", "method": {"name": "r²SCAN, with Bader's analysis of the density", "program": "our DFT code", "known_error": "In our tests on over 100 crystals, our DFT code's and VASP's mean charges of an element differed by 0.01 e in the median, and by about 0.3 e at most, in perchlorates, where our DFT code's match a calculation with all the electrons."}, "notes": ["Sites are numbered by element in the order of the structure's list, and are given only where an element's atoms differ by 0.05 e or more.", "A Bader charge is not an oxidation state: in a salt it's usually smaller, and in an alloy it also counts how the atoms share the space.", "Our own script averages the atoms' charges, and gives any maximum of the density on a bond between two like atoms of a non-metal or metalloid to those atoms.", "Electrons between the atoms, as in an electride, count as an atom's unless the density has a maximum there."], "structure": {"cell": {"a": 4.122, "b": 9.865, "c": 8.227, "beta": 107.19}, "sites": [["Sc", "2a", 0, 0, 0], ["Ga", "4e", 0.008, 0.2179, 0.515], ["Ga", "4e", 0.2196, 0.007, 0.3701], ["Ga", "4e", 0.3912, 0.1455, 0.8298], ["Al", "4e", 0.3769, 0.6468, 0.3076]], "relaxed_in": "r²SCAN", "starting_structure": "a calculated one from the Alexandria database"}, "values": {"mean_charges_e": {"Sc": 1.37, "Ga": -0.46, "Al": 0.69}, "charges_of_unlike_sites_e": {"Ga1": -0.57, "Ga2": -0.27, "Ga3": -0.54}, "mean_basin_volumes_Å3": {"Sc": 11.2, "Ga": 20.1, "Al": 14.1}}, "ground_state": {"method": "r²SCAN", "program": "our DFT code", "energy_above_hull_meV_per_atom": 100, "magnetic_order": "none"}, "run_times": {"this_property": ["Our DFT code, r²SCAN single point with Bader charges (18 atoms, 280 k-points): 34 s on 16 vCPUs (Intel Xeon)."]}}